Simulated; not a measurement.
{"subject": "Diffusion of one Cr adatom on monolayer WS₂", "series": ["Adatoms on monolayer WS₂, in which the adatom changes", "Cr adatoms on free-standing monolayers, in which the monolayer changes"], "substrate": "The cell has W₁₆S₃₂ and one adatom, in 12.68 × 12.68 Å at 60°, and is 18.6 Å high. The sheet is free-standing, with no atom held, and its unstrained r²SCAN+rVV10 lattice constant is 3.170 Å. The clean slab was relaxed in each semilocal method, also from one random shake, which found nothing lower by over 0.02 eV.", "method": {"r²SCAN+rVV10": "Plane-wave PAW in the DFT code, with a cutoff of 510 eV (the middle of a smooth one), 2 × 2 k-points centred on Γ, Gaussian smearing of 0.01 eV extrapolated to zero, and a dipole correction. Spin is collinear, with a free moment. Each site and saddle is converged to 0.03 eV/Å on DFT's own forces, and each saddle's DFT curvature along its path is negative or nearly zero, unless a doubt says otherwise. Forces had an SCF tolerance of 1e-6 eV an atom, which is looser than the default. Each energy had the default, and the program's search for lower electronic states.", "rev-vdW-DF2": "Converged in the same way at its own lattice constant (+0.1%), with a cutoff of 420 eV. Its points began at r²SCAN+rVV10's, and it had no search of its own for other sites or paths.", "PBEsol": "Converged in the same way at its own lattice constant (-0.8%), with a cutoff of 420 eV. Its points began at r²SCAN+rVV10's, and it had no search of its own for other sites or paths.", "HSE06+D3(BJ)": "Single points on r²SCAN+rVV10's structures, at 420 eV, with the search for lower electronic states. D3 has its published weights, under which its coefficients can jump along a path, so the barriers are HSE06's without it. Only each route's highest saddle was repeated.", "search": "The learned potential PET-OMat-S v1.0.0, corrected to this case's 18 r²SCAN+rVV10 points, proposed the structures. From 6 unlike places it found 2 sites and traced 2 paths between sites. Exchange with the surface's atoms isn't covered. Every energy here is DFT's, but which sites a saddle joins, and the stability of each point in other directions, rest on that corrected potential.", "left_out": "The energies have no zero-point or thermal part, and no spin–orbit coupling. The cell is neutral, and the surface has no defects but those named."}, "known_errors": ["Against 87 measured barriers on flat faces, mostly of metals, r²SCAN+rVV10's median error is 26% (0.08 eV), more often too high than too low, which misses our mark of 20%. Between cases that share an adatom or a substrate and differ by over 0.1 eV, it has the right order in 169 of 186 pairs, with a mean error of 47% of the mean difference. The measurements have errors too, and those of different laboratories sometimes differ severalfold. Only 9 of them aren't on metals (Ge(001), Si(001), TiO2(110), graphene), and there the median error is 31% (0.09 eV), or 26% in PBEsol.", "Against 26 measured adsorption energies of metal atoms, nearly all on metals, r²SCAN+rVV10's median error is 26% (0.53 eV; always guessing the measured median gives 15%), and it binds too strongly in 21. That misses our mark of 10%.", "A harder search from other starts, begun on another potential, was made for 10 random cases of this sort. It changed 1 of 8 barriers by over 0.03 eV (+0.03 eV), and 1 more had a value in only one of the searches. Rearranged structures are only met by chance, and it met one over 0.1 eV below the usual search's lowest in none of those cases. In one its lowest site was 0.4 eV (15%) higher.", "In 5 random cases on sheets, a wider cell changed barriers by a mean of 0.01 eV (2% of their mean size) and at most 0.02 eV, and adsorption energies by a mean of 0.03 eV (1% of their mean size) and at most 0.08 eV. In 1 case the larger cell gave no barrier."], "meanings": "An adsorption energy is from the clean slab and the free atom, and is negative where the atom binds. A barrier for hopping is the highest saddle on the lowest route that was found from the adatom's lowest site to a copy of it, less that site's energy. A structure counts as rearranged, and not as a site, if an atom of the slab has left its place, or if the adatom lies over 2 Å below where it would touch the slab from above (by covalent radii).", "energies_eV": {"barrier for hopping, in the easiest direction": {"r²SCAN+rVV10": 0.185, "HSE06": 0.08}, "adsorption energy": {"r²SCAN+rVV10": -1.039, "HSE06+D3(BJ)": -1.033}}, "agreement_between_methods": ["The barrier for hopping spans 0.206 eV among these 4 methods, or 110% of their mean size.", "The adsorption energy spans 0.199 eV among these 4 methods, or 18% of their mean size.", "They agree on the sign of each energy that more than one of them gives."], "rates_per_second": {"about": "At 25, 100, 250 and 400 °C, for crossing one copy of that saddle from the site that its barrier counts from, by transition-state theory with no tunnelling or recrossing. Every method takes r²SCAN+rVV10's prefactors, which treat the adatom alone, on a held slab, as a quantum harmonic oscillator. The prefactors haven't been checked against measurements, and an error of 0.1 eV in a barrier changes a rate 49-fold at 25 °C and 5.6-fold at 400 °C.", "hopping, in the easiest direction": {"prefactor": "4.2e12, 4.1e12, 4.1e12, 4.1e12 (from vibrations of 3.2, 3.2 and 3.8 THz at the site, and 2.8 and 3.5 THz across the saddle)", "note": "The barrier is under 3 kT from 100 °C in HSE06. The motion is then no longer by separate hops, and the rate is only a scale.", "r²SCAN+rVV10": "3.1e9, 1.3e10, 6.8e10, 1.7e11", "rev-vdW-DF2": "1.9e9, 9.0e9, 5.2e10, 1.4e11", "PBEsol": "6.1e7, 5.7e8, 7.2e9, 3.0e10", "HSE06": "1.8e11, 3.4e11, 7.0e11, 1.0e12", "fastest_over_slowest": "3.0e3, 6.1e2, 96, 35"}}, "routes_in_r²SCAN+rVV10": {"barrier for hopping, in the easiest direction": "Routes of this height span the whole plane. On the corrected potential one of them has 2 moves, of 1.8 and 1.8 Å, and advances by (-1.6, 2.8) Å."}, "sites_and_saddles_in_r²SCAN+rVV10": {"lowest site": {"place": "the site above W", "nearest_neighbours_A": "3 S at 2.48, 1 W at 3.22", "height_over_the_clean_slab's_outermost_atom_A": 1.67, "most_displaced_atom_of_the_slab": "S, by 0.04 Å", "adatom's_Bader_charge_e": 0.6, "adatom's_Hirshfeld_moment_muB": 4.84, "cell's_moment_muB": 6.0, "highest_filled_and_lowest_empty_level_at_the_sampled_k_points_from_the_vacuum_eV": {"r²SCAN+rVV10": [-4.2, -3.62], "HSE06+D3(BJ)": [-3.97, -3.31]}, "atoms_around_the_adatom_A": "Cr 0.00 0.00 0.00; S 1.61 0.93 -1.64; S 0.00 -1.86 -1.64; S -1.61 0.93 -1.64; W 0.00 0.00 -3.22; S 3.18 -1.83 -1.67; S 0.00 3.67 -1.67; S -3.18 -1.83 -1.67"}, "saddle of the hop": {"energy_over_the_lowest_site_eV": 0.185, "place": "0.7 Å from a hexagon's centre", "nearest_neighbours_A": "2 S at 2.52, 1 S at 3.22, 1 S at 3.51, 1 W at 3.67", "height_over_the_clean_slab's_outermost_atom_A": 1.96, "most_displaced_atom_of_the_slab": "S, by 0.02 Å", "adatom's_Bader_charge_e": 0.49, "adatom's_Hirshfeld_moment_muB": 5.1, "cell's_moment_muB": 6.0, "highest_filled_and_lowest_empty_level_at_the_sampled_k_points_from_the_vacuum_eV": {"r²SCAN+rVV10": [-4.23, -3.53], "HSE06+D3(BJ)": [-4.0, -3.23]}, "adatom's_rough_share_of_the_motion_along_the_path": 0.98, "atoms_around_the_adatom_A": "Cr 0.00 0.00 0.00; S -0.66 1.46 -1.94; S 0.94 -1.30 -1.94; S -2.22 -1.28 -1.94; S 2.53 1.46 -1.94; W 0.94 0.54 -3.51; W -2.23 0.55 -3.51; W -0.64 -2.20 -3.51"}, "other site 1": {"energy_over_the_lowest_site_eV": 0.131, "place": "a hexagon's centre", "nearest_neighbours_A": "3 S at 2.57", "height_over_the_clean_slab's_outermost_atom_A": 1.83, "most_displaced_atom_of_the_slab": "S, by 0.03 Å", "adatom's_Bader_charge_e": 0.55, "adatom's_Hirshfeld_moment_muB": 4.99, "cell's_moment_muB": 6.0, "highest_filled_and_lowest_empty_level_at_the_sampled_k_points_from_the_vacuum_eV": {"r²SCAN+rVV10": [-4.21, -3.51]}, "atoms_around_the_adatom_A": "Cr 0.00 0.00 0.00; S 0.00 1.83 -1.81; S -1.59 -0.92 -1.81; S 1.59 -0.92 -1.81; W 1.58 0.91 -3.38; W -1.58 0.91 -3.38; W 0.00 -1.83 -3.38; S -3.18 1.83 -1.83; S 3.18 1.83 -1.83; S 0.00 -3.67 -1.83"}}, "clean_surface": {"band_edges_on_a_Γ_centred_3x3_mesh_from_the_vacuum_eV": {"r²SCAN+rVV10": [-5.95, -3.98], "HSE06+D3(BJ)": [-6.12, -3.79]}, "the_same_at_the_k_points_of_the_adatom's_runs,_which_can_miss_the_edges": {"r²SCAN+rVV10": [-5.97, -3.7], "HSE06+D3(BJ)": [-6.19, -3.47]}}, "free_atom": {"moment_muB": {"r²SCAN+rVV10": 6.0, "rev-vdW-DF2": 6.0, "PBEsol": 6.0, "HSE06+D3(BJ)": 6.0}}, "run_times": ["r²SCAN+rVV10 scan of a sheet's lattice constant in the DFT code (3 atoms): 13 s on 8 vCPUs (AMD EPYC).", "r²SCAN+rVV10 relaxation of a clean slab (48 atoms): 66 s on 16 vCPUs (AMD EPYC).", "search for sites and paths on the learned potential PET-OMat-S v1.0.0 (49 atoms): 71 s on 8 vCPUs (AMD EPYC).", "r²SCAN+rVV10 single points that steer the search in the DFT code, 4 runs (49 atoms): 11 to 19 s each on one H100.", "search for sites and paths on the learned potential PET-OMat-S v1.0.0, corrected to the DFT points so far, 4 runs (49 atoms): 50 to 170 s each on 8 vCPUs (AMD EPYC, Intel Xeon).", "r²SCAN+rVV10 points that settle a minimum, and its search for lower states, in the DFT code, 2 runs (49 atoms): 36 to 39 s each on one H100.", "r²SCAN+rVV10 points that settle a saddle, and its search for lower states, in the DFT code (49 atoms): 61 s on one H100.", "r²SCAN+rVV10 single point of a clean slab, with the search for lower states, in the DFT code (48 atoms): 81 s on 16 vCPUs (Intel Xeon).", "r²SCAN+rVV10 states of a free atom in the DFT code (1 atoms): 31 s on 8 vCPUs (AMD EPYC).", "r²SCAN+rVV10 single point of a clean slab, for its band edges, in the DFT code (48 atoms): 16 s on 32 vCPUs (Intel Xeon).", "r²SCAN+rVV10 single points for the adatom's vibrations in the DFT code, 2 runs (49 atoms): 21 to 23 s each on one H100.", "rev-vdW-DF2 scan of a sheet's lattice constant in the DFT code (3 atoms): 23 s on 8 vCPUs (AMD EPYC).", "rev-vdW-DF2 relaxation of a clean slab, 2 runs (48 atoms): 11 to 73 s each on 16 vCPUs (AMD EPYC, Intel Xeon 6975P-C).", "rev-vdW-DF2 single point of a clean slab, with the search for lower states, in the DFT code (48 atoms): 62 s on 16 vCPUs (Intel Xeon).", "rev-vdW-DF2 states of a free atom in the DFT code (1 atoms): 19 s on 8 vCPUs (AMD EPYC).", "rev-vdW-DF2 points that settle a minimum, and its search for lower states, in the DFT code, 2 runs (49 atoms): 30 to 34 s each on one H100.", "rev-vdW-DF2 points that settle a saddle, and its search for lower states, in the DFT code (49 atoms): 32 s on one H100.", "PBEsol scan of a sheet's lattice constant in the DFT code (3 atoms): 12 s on 8 vCPUs (AMD EPYC).", "PBEsol relaxation of a clean slab, 2 runs (48 atoms): 9 to 92 s each on 16 vCPUs (AMD EPYC, Intel Xeon).", "PBEsol single point of a clean slab, with the search for lower states, in the DFT code (48 atoms): 34 s on 16 vCPUs (AMD EPYC).", "PBEsol states of a free atom in the DFT code (1 atoms): 10 s on 8 vCPUs (AMD EPYC).", "PBEsol points that settle a minimum, and its search for lower states, in the DFT code, 2 runs (49 atoms): 23 to 36 s each on one H100.", "PBEsol points that settle a saddle, and its search for lower states, in the DFT code (49 atoms): 30 s on one H100.", "HSE06+D3(BJ) single point of a clean slab, with the search for lower states, in the DFT code (48 atoms): 701 s on 32 vCPUs (AMD EPYC 9755).", "HSE06+D3(BJ) states of a free atom in the DFT code (1 atoms): 38 s on 8 vCPUs (AMD EPYC 9755).", "HSE06+D3(BJ) single point of a clean slab, for its band edges, in the DFT code (48 atoms): 32 s on 32 vCPUs (Intel Xeon).", "HSE06+D3(BJ) single points, with the search for lower states, in the DFT code (49 atoms): 49 s on one H100."]}